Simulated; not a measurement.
{"formula": "Ca5Cu2Au", "space_group": "I4/mcm", "property": "orbital make-up of the electronic states", "method": {"name": "r²SCAN, with Löwdin's projections of the states", "program": "our DFT code", "known_error": "In our tests on 61 crystals, our DFT code and VASP agreed within 0.05 eV on a centre and 1 point on a share nine times in ten, but another choice of orbitals often changes a share by 10 to 60% of itself, and typically moves a centre by 0.1 eV, or by 0.3 for an early metal's d and 0.7 for a metal's p."}, "notes": ["Our DFT code projects the states on free atoms' orbitals, made orthogonal by Löwdin's method, and our own script averages over energy, so counts and shares are approximate.", "A shell's centre is the mean energy of the middle 80% of its filled states, over all its element's atoms, and its marks are the means around their 10% and 90% points. Its count includes its share of the bonds, so a formally empty shell has one too.", "Energies are from the Fermi level, and states are counted down to −12 eV. A shell may have gaps between its marks, so its centre is a mean and needn't be a level. Weight in a distant band can pull a mark far out, and the centre too.", "Densities of states are of both spins, and are converged to about 5%, except beside narrow peaks and in dips. Those at the Fermi level are averaged over about 0.1 eV, so beside a steep edge they take in its tail.", "The empty d shell of Ca is projected on for the shares, and not for the counts.", "The d shell of Ca is wide enough to take in part of the neighbours' states, so its weight at the Fermi level can be too high.", "These states are calculated without spin–orbit coupling, which would split Au 5d."], "caution": "Some of these results are doubtful; see the notes after them.", "structure": {"cell": {"a": 7.63, "c": 14.758}, "sites": [["Ca", "4c", 0, 0, 0], ["Ca", "16l", 0.174, 0.674, 0.1437], ["Cu", "8h", 0.3891, 0.8891, 0], ["Au", "4a", 0, 0, 0.25]], "relaxed_in": "r²SCAN", "starting_structure": "a calculated one from the Alexandria database"}, "values": {"filled_shells": {"Cu 3d": {"electrons_per_atom": 9.9, "centre_eV": -3.07, "lower_mark_eV": -3.5, "upper_mark_eV": -2.6}, "Au 5d": {"electrons_per_atom": 9.9, "centre_eV": -4.61, "lower_mark_eV": -4.7, "upper_mark_eV": -4.5}}, "states_at_the_fermi_level_per_eV_per_atom": 0.55, "mean_states_per_eV_per_atom_in_ranges_from_the_fermi_level": {"−1.5 to 0 eV": 0.44, "−0.3 to 0 eV": 0.52, "0 to 0.3 eV": 0.64, "0 to 1.5 eV": 0.92}, "shares_at_the_fermi_level_percent": {"Ca 3d": 52, "Cu 3d": 2, "Au 5d": 1, "the rest": 44}, "states_at_the_fermi_level_per_eV_per_atom_of_its_element": {"Ca 3d": 0.46, "Cu 3d": 0.049, "Au 5d": 0.037}}, "ground_state": {"method": "r²SCAN", "program": "our DFT code", "energy_above_hull_meV_per_atom": 11, "magnetic_order": "none"}, "notes_on_the_results": {"notes": ["Within 1.5 eV of the Fermi level the density of states, per eV and atom and averaged over about 0.1 eV, is highest (1.49) at +1.25 eV. It stays above half of that from +0.38 to +1.43 eV. Within 1.5 eV of the Fermi level it is lowest (0.22) at −1.45 eV.", "The rest of the states lies in shells that aren't named, such as most elements' outer s, or in no orbital, as between the atoms. At the Fermi level it is so large that the named shells are a poor description. Most metals' empty p shells aren't projected on, so their neighbours' counts and shares take in part of that weight."]}, "run_times": {"this_property": ["Our DFT code, r²SCAN single point with density of states, 2 runs (16 atoms, 6×6×6 k-mesh, 10×10×10 k-mesh for the density of states): 45 to 47 s each on 16 vCPUs (AMD EPYC).", "Of these, the runs added for the analysis of the shells (methods run: r²SCAN) used 13 vCPU-minutes.", "Of these, the runs added for the analysis of the Fermi level (methods run: r²SCAN) used 12 vCPU-minutes.", "A calculation may also rest on runs that weren't added for it."]}}